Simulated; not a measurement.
{"material": "amorphous Ge₀.₉Si₀.₁O₂ on Ge", "family": "amorphous insulators on silicon, germanium and other cubic channels", "design": {"channel": "Ge", "host": "Ge", "guest": "Si", "share": 0.1, "nitrogen": 0}, "what": "one cell of amorphous Ge₀.₉Si₀.₁O₂", "formula": "Ge34O76Si4", "method": "Quenched from the melt with the learned potential PET-MAD, which also gave the vibrations, and relaxed with its cell in r²SCAN (our DFT code). The gap with vibrations is from one snapshot, so its difference from the gap at rest is noisy. A gap is at Γ. It passes over one filled level for every 20 anions, and up to as many empty ones that are spread over fewer than ten atoms. The optical permittivity is from r²SCAN in VASP.", "check_against_measurements": {"summary": "This method failed its check, against internal photoemission from one group on 12 channels and photoemission from seven groups on silicon. Between channels, a change in the insulator's conduction edge over the channel's valence edge was 0.68 eV off (root mean square), where 0.5 was allowed and predicting no change gives 0.70. A change of insulator was 0.69 eV off for electrons, against 0.64, and 0.87 for holes, against 0.92. Without silica, both were about twice as far off as predicting no change. Against internal photoemission, the conduction edges of insulators other than silica lay 0.5 eV too low on silicon, on average, and 0.5 eV too high on germanium. Barriers for holes were 0.7 eV too high on average, and Al₂O₃'s and HfO₂'s on silicon 0.9 to 2.3 eV too high. Nine of the alloy channels weren't compared, SiGe among them. The channel's gap, which the barrier for electrons subtracts, is unchecked, as are the density, the permittivity and the bonds.", "properties": {}}, "caveats": ["By our own rule, a cell is partly crystallised if its cations' strongest Bragg peak is over half a perfect crystal's. Glassy ones have 0.15 to 0.4 of it, and some lie between.", "The hybrid's gaps of these glasses can miss those of real films by about 2 eV either way. Silica's is 9.9 eV against a measured 8.9 (Afanas'ev and Stesmans, 2000)."], "quench_ps": 15.0, "partly_crystallised": false, "density_g_cm3": 3.424, "optical_permittivity_zz": 2.495, "gap_ev": {"r2scan": 4.123, "hse06": 5.358, "dielectric_dependent_pbe0": 7.768, "dielectric_dependent_pbe0_with_vibrations": 7.323}, "cations": {"Ge": {"anions_around": 4.0, "median_bond_angstrom": 1.748}, "Si": {"anions_around": 4.0, "median_bond_angstrom": 1.623}}, "largest_force_left_ev_angstrom": 0.058, "structure_from_learned_potential": {"lattice_angstrom": [[12.276, 0.0, 0.0], [0.0, 12.276, 0.0], [0.0, 0.0, 12.276]], "sites_fractional": [["O", 0.3064, 0.8897, 0.2778], ["O", 0.7867, 0.5884, 0.1194], ["O", 0.0393, 0.0205, 0.9985], ["Ge", 0.4566, 0.1255, 0.4264], ["O", 0.8785, 0.2086, 0.6237], ["Si", 0.4001, 0.9907, 0.9675], ["Ge", 0.2177, 0.3853, 0.5776], ["O", 0.1575, 0.0564, 0.2253], ["O", 0.7889, 0.2034, 0.2526], ["O", 0.299, 0.0756, 0.9689], ["O", 0.3646, 0.528, 0.1101], ["O", 0.9865, 0.3941, 0.6994], ["O", 0.4654, 0.8842, 0.6542], ["O", 0.091, 0.8249, 0.7377], ["O", 0.379, 0.0795, 0.7038], ["Ge", 0.5203, 0.3799, 0.7846], ["Ge", 0.2273, 0.5247, 0.0733], ["Si", 0.2989, 0.7682, 0.8953], ["O", 0.3476, 0.4263, 0.5349], ["Ge", 0.0931, 0.1797, 0.2671], ["O", 0.7715, 0.0344, 0.859], ["Ge", 0.2123, 0.799, 0.6704], ["Ge", 0.5012, 0.1086, 0.7728], ["Ge", 0.7962, 0.9328, 0.7613], ["O", 0.1785, 0.7783, 0.9503], ["O", 0.4102, 0.4596, 0.8245], ["O", 0.6762, 0.1428, 0.0562], ["O", 0.5971, 0.5082, 0.2393], ["Ge", 0.0796, 0.7653, 0.4648], ["O", 0.175, 0.4195, 0.1519], ["O", 0.7441, 0.9677, 0.294], ["O", 0.2069, 0.434, 0.7116], ["Ge", 0.4465, 0.6367, 0.0669], ["O", 0.8305, 0.959, 0.0658], ["O", 0.4171, 0.0081, 0.4963], ["O", 0.2044, 0.2662, 0.2972], ["Ge", 0.9248, 0.2719, 0.7418], ["O", 0.1253, 0.2258, 0.0147], ["Ge", 0.2739, 0.4199, 0.8357], ["O", 0.8291, 0.5317, 0.902], ["O", 0.0136, 0.1862, 0.8152], ["Ge", 0.6675, 0.5105, 0.1154], ["O", 0.5326, 0.8893, 0.2982], ["O", 0.8855, 0.18, 0.0061], ["O", 0.9687, 0.4493, 0.0655], ["Ge", 0.8322, 0.0788, 0.3086], ["Ge", 0.4285, 0.875, 0.2045], ["Ge", 0.9674, 0.9645, 0.1102], ["Ge", 0.0845, 0.7371, 0.0479], ["O", 0.3914, 0.1421, 0.301], ["O", 0.2921, 0.7339, 0.7671], ["O", 0.883, 0.8238, 0.7865], ["Ge", 0.7866, 0.0758, 0.9943], ["O", 0.4469, 0.2266, 0.5237], ["Ge", 0.0366, 0.3996, 0.1799], ["Ge", 0.8909, 0.5608, 0.0249], ["O", 0.036, 0.842, 0.1336], ["O", 0.5502, 0.3972, 0.6475], ["O", 0.1017, 0.8767, 0.3791], ["O", 0.4426, 0.7395, 0.1644], ["O", 0.3785, 0.6794, 0.9501], ["O", 0.6476, 0.9, 0.5012], ["O", 0.3556, 0.8856, 0.9037], ["O", 0.6268, 0.4361, 0.8591], ["Ge", 0.5989, 0.9284, 0.6319], ["Ge", 0.0283, 0.5186, 0.4206], ["O", 0.4384, 0.9608, 0.0911], ["O", 0.78, 0.4931, 0.6886], ["O", 0.0579, 0.6526, 0.3817], ["O", 0.1341, 0.4532, 0.487], ["O", 0.9152, 0.5164, 0.5072], ["Si", 0.8993, 0.0888, 0.571], ["O", 0.9761, 0.6238, 0.7079], ["Ge", 0.9158, 0.5091, 0.6488], ["O", 0.0351, 0.1866, 0.397], ["Ge", 0.1228, 0.1433, 0.5019], ["O", 0.2213, 0.06, 0.4404], ["O", 0.9652, 0.7923, 0.5491], ["Si", 0.3768, 0.9773, 0.6191], ["O", 0.5025, 0.0378, 0.8974], ["O", 0.3432, 0.2565, 0.1], ["O", 0.5924, 0.0985, 0.3942], ["O", 0.9884, 0.4575, 0.2996], ["O", 0.6779, 0.8614, 0.7278], ["Ge", 0.9714, 0.7654, 0.6913], ["O", 0.5671, 0.4047, 0.4315], ["O", 0.5757, 0.2733, 0.2257], ["Ge", 0.2648, 0.2099, 0.9911], ["O", 0.9679, 0.6761, 0.9943], ["Ge", 0.5366, 0.3927, 0.2938], ["O", 0.1888, 0.7258, 0.5503], ["O", 0.8134, 0.3063, 0.824], ["O", 0.1881, 0.2447, 0.5773], ["O", 0.8399, 0.9963, 0.6426], ["O", 0.1571, 0.6396, 0.1224], ["Ge", 0.0168, 0.1559, 0.9555], ["Ge", 0.7616, 0.4394, 0.8198], ["Ge", 0.4754, 0.3654, 0.5322], ["Ge", 0.3337, 0.2605, 0.242], ["O", 0.7167, 0.376, 0.0873], ["Ge", 0.6958, 0.2481, 0.1528], ["O", 0.0077, 0.2599, 0.1871], ["O", 0.0309, 0.0659, 0.5779], ["O", 0.2063, 0.5001, 0.933], ["O", 0.6015, 0.0669, 0.6781], ["O", 0.8481, 0.0854, 0.4494], ["O", 0.5752, 0.5851, 0.0337], ["O", 0.2576, 0.925, 0.6238], ["Ge", 0.6267, 0.9614, 0.3741], ["O", 0.2852, 0.2822, 0.8714], ["O", 0.5147, 0.2417, 0.8154], ["Ge", 0.2012, 0.9674, 0.3313], ["O", 0.9521, 0.0425, 0.234], ["O", 0.3952, 0.3788, 0.2915]]}, "structure_after_r2scan": {"lattice_angstrom": [[12.645, 0.216, 0.096], [0.216, 12.078, -0.199], [0.096, -0.199, 12.068]], "sites_fractional": [["O", 0.3116, 0.8874, 0.2871], ["O", 0.7816, 0.591, 0.1365], ["O", 0.0491, 0.0278, 0.9983], ["Ge", 0.4467, 0.1184, 0.4199], ["O", 0.8737, 0.2151, 0.6217], ["Si", 0.3897, 0.9834, 0.9636], ["Ge", 0.2127, 0.3902, 0.5855], ["O", 0.1561, 0.0513, 0.2285], ["O", 0.7898, 0.2122, 0.2505], ["O", 0.2899, 0.071, 0.9599], ["O", 0.3654, 0.5256, 0.1183], ["O", 0.9845, 0.3963, 0.7031], ["O", 0.4786, 0.8807, 0.6493], ["O", 0.1012, 0.8282, 0.7366], ["O", 0.3874, 0.0808, 0.701], ["Ge", 0.5207, 0.3725, 0.7881], ["Ge", 0.2315, 0.5235, 0.0851], ["Si", 0.296, 0.7547, 0.8936], ["O", 0.34, 0.434, 0.5513], ["Ge", 0.1007, 0.1824, 0.2726], ["O", 0.769, 0.0429, 0.8505], ["Ge", 0.2202, 0.7933, 0.6682], ["Ge", 0.5022, 0.1049, 0.7779], ["Ge", 0.8005, 0.9374, 0.7518], ["O", 0.1759, 0.7606, 0.9449], ["O", 0.4098, 0.4574, 0.8224], ["O", 0.6837, 0.1436, 0.0528], ["O", 0.5887, 0.51, 0.246], ["Ge", 0.0857, 0.7633, 0.4626], ["O", 0.1727, 0.4207, 0.1592], ["O", 0.7418, 0.9781, 0.2833], ["O", 0.1995, 0.4414, 0.7227], ["Ge", 0.4445, 0.6312, 0.0693], ["O", 0.8441, 0.9596, 0.05], ["O", 0.4154, 0.9995, 0.4897], ["O", 0.2098, 0.2639, 0.3029], ["Ge", 0.9213, 0.2759, 0.7424], ["O", 0.124, 0.2406, 0.9942], ["Ge", 0.2779, 0.4204, 0.8373], ["O", 0.813, 0.5396, 0.9176], ["O", 0.0066, 0.1825, 0.8088], ["Ge", 0.6653, 0.5157, 0.1238], ["O", 0.5371, 0.8998, 0.2856], ["O", 0.8886, 0.1846, 0.005], ["O", 0.9639, 0.4459, 0.0682], ["Ge", 0.8319, 0.0838, 0.3016], ["Ge", 0.4274, 0.8779, 0.2054], ["Ge", 0.973, 0.9681, 0.1031], ["Ge", 0.085, 0.7294, 0.0483], ["O", 0.3912, 0.1298, 0.2883], ["O", 0.2938, 0.718, 0.7621], ["O", 0.8951, 0.8385, 0.7883], ["Ge", 0.795, 0.0802, 0.9872], ["O", 0.4133, 0.2288, 0.5085], ["Ge", 0.0378, 0.398, 0.1784], ["Ge", 0.8843, 0.5618, 0.0371], ["O", 0.0417, 0.8452, 0.1293], ["O", 0.5432, 0.3651, 0.6461], ["O", 0.1055, 0.8743, 0.3771], ["O", 0.4431, 0.7383, 0.1679], ["O", 0.3765, 0.6688, 0.9514], ["O", 0.6523, 0.9008, 0.4894], ["O", 0.3461, 0.8748, 0.9023], ["O", 0.6226, 0.4427, 0.8507], ["Ge", 0.607, 0.9252, 0.6257], ["Ge", 0.0278, 0.5185, 0.4238], ["O", 0.4238, 0.9601, 0.09], ["O", 0.7842, 0.5072, 0.695], ["O", 0.0599, 0.6489, 0.3776], ["O", 0.1328, 0.4577, 0.4928], ["O", 0.9177, 0.5251, 0.5128], ["Si", 0.8997, 0.093, 0.5657], ["O", 0.9822, 0.628, 0.7174], ["Ge", 0.9176, 0.5162, 0.6564], ["O", 0.0397, 0.197, 0.4029], ["Ge", 0.1204, 0.1476, 0.5095], ["O", 0.2194, 0.0597, 0.4475], ["O", 0.975, 0.7928, 0.5513], ["Si", 0.3857, 0.9716, 0.6174], ["O", 0.4926, 0.0254, 0.8965], ["O", 0.3345, 0.2544, 0.0942], ["O", 0.5839, 0.1046, 0.3993], ["O", 0.9869, 0.4493, 0.305], ["O", 0.693, 0.8579, 0.7145], ["Ge", 0.9838, 0.7703, 0.6949], ["O", 0.5502, 0.4042, 0.4346], ["O", 0.5749, 0.2721, 0.2214], ["Ge", 0.26, 0.2099, 0.9816], ["O", 0.9669, 0.6702, 0.0062], ["Ge", 0.528, 0.3927, 0.2932], ["O", 0.1947, 0.7221, 0.5434], ["O", 0.8127, 0.3148, 0.828], ["O", 0.1812, 0.2491, 0.589], ["O", 0.8411, 0.9982, 0.6313], ["O", 0.1598, 0.6431, 0.1323], ["Ge", 0.0182, 0.1614, 0.952], ["Ge", 0.7565, 0.449, 0.8232], ["Ge", 0.4604, 0.3612, 0.533], ["Ge", 0.3331, 0.2542, 0.2387], ["O", 0.7154, 0.3797, 0.0874], ["Ge", 0.6964, 0.2521, 0.1516], ["O", 0.0207, 0.2544, 0.1818], ["O", 0.0277, 0.0689, 0.5773], ["O", 0.2116, 0.4981, 0.9431], ["O", 0.6035, 0.0644, 0.6808], ["O", 0.8527, 0.0916, 0.4425], ["O", 0.5737, 0.5826, 0.0373], ["O", 0.2726, 0.9174, 0.6298], ["Ge", 0.6283, 0.9684, 0.3657], ["O", 0.2946, 0.2792, 0.8636], ["O", 0.5207, 0.2367, 0.8341], ["Ge", 0.2018, 0.9648, 0.335], ["O", 0.9509, 0.042, 0.2316], ["O", 0.3917, 0.3742, 0.2888]]}, "run_times": ["r²SCAN and HSE06 on the channel's crystal in our DFT code (8 atoms): 44 s on 16 vCPUs (Intel Xeon).", "melt, quench and vibrations of the glass with PET-MAD, 6 runs (114 atoms): 1,705 to 5,040 s each on 4 vCPUs (AMD EPYC, Intel Xeon).", "r²SCAN relaxation of the glass in our DFT code, 6 runs (114 atoms): 172 to 354 s each on 16 vCPUs (AMD EPYC, Intel Xeon).", "levels of the glass in our DFT code, once with HSE06 and twice with dielectric-dependent PBE0, 6 runs (114 atoms): 438 to 730 s each on 16 vCPUs (AMD EPYC, Intel Xeon).", "melt and quench of the insulator on the channel with PET-MAD, 10 runs (245 atoms): 631 to 1,643 s each on 16 vCPUs (AMD EPYC, Intel Xeon).", "r²SCAN relaxation of the stack in our DFT code, 10 runs (245 atoms): 333 to 1,395 s each on 16 vCPUs (AMD EPYC, Intel Xeon)."]}